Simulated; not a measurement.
{"formula": "NaAgCl3", "space_group": "R-3c", "property": "electric field gradients and quadrupole couplings", "method": {"name": "r²SCAN", "program": "dft", "known_error": "In our tests on 74 crystals, 83 quadrupole couplings of various elements lay typically 10% from the measured ones, and within 25% four times in five, though small ones can be far off."}, "notes": ["The gradients are for atoms at rest. Vzz is the tensor's principal value of largest size. A coupling is the size of eQVzz/h, for the isotope's tabulated quadrupole moment Q (Stone, IAEA, INDC(NDS)-0833, 2021)."], "caution": "Some of these results are doubtful; see the notes after them.", "values": {"sites": {"Na": {"Vzz_1e21_V_per_m2": 0.98, "asymmetry": 0.0, "isotope": "23Na", "quadrupole_coupling_size_MHz": 2.47, "highest_NQR_line_MHz": 1.24}, "Ag": {"Vzz_1e21_V_per_m2": -0.43, "asymmetry": 0.0}, "Cl": {"Vzz_1e21_V_per_m2": 18.8, "asymmetry": 0.16, "Vzz_axis": "at 16° to its shortest bond (to Ag)", "isotope": "35Cl", "quadrupole_coupling_size_MHz": 37.1, "highest_NQR_line_MHz": 18.6}}}, "structure": {"cell": {"a": 6.92, "c": 17.111}, "sites": [["Na", "6a", 0, 0, 0.25], ["Ag", "6b", 0, 0, 0], ["Cl", "18e", 0.3998, 0, 0.25]], "relaxed_in": "r²SCAN", "starting_structure": "a guess, made by putting other elements into another crystal's structure, and relaxing or resizing it with learned potentials"}, "ground_state": {"method": "r²SCAN", "program": "dft", "energy_above_hull_meV_per_atom": 28, "magnetic_order": "none"}, "notes_on_the_results": {"notes": ["By Löwdin's projections, Cl's p orbital along the axis of Vzz holds 1.67 electrons, and the two across it 1.95 each on average. These counts move charge from anions to cations, so they compare only between sites with like neighbours, and to about 0.03 electron. In our tests such counts followed large changes of a gradient, but not always those of about 10%.", "At Na and Ag, a coarser mesh of k-points may change the gradient by up to a quarter, or by 0.04 × 10²¹ V/m² where it is small.", "The remaining notes are on the crystal's structure and ground state.", "The crystal lies 28 meV per atom above another structure of this formula, one built by analogy with a form of NaCuF₃, in space group P2_1/c.", "By the formula's charges, there are holes on its Ag or its anions, which r²SCAN may spread too far. So the real crystal may have moments or a gap, as most other salts with such holes do in our calculations."]}, "run_times": {"this_property": ["r²SCAN single point with electric field gradients, 2 runs (10 atoms): 7 s (12×12×12 k-mesh) and 8 s (9×9×9 k-mesh) on 16 vCPUs.", "r²SCAN single point (10 atoms, 7×7×7 k-mesh): 23 s on 4 vCPUs (Intel Xeon).", "Together these used 5.5 vCPU-minutes."]}}